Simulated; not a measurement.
{"formula": "CsNaMg2Sb2", "space_group": "P4mm", "property": "electric field gradients and quadrupole couplings", "method": {"name": "r²SCAN+rVV10", "program": "dft", "known_error": "In our tests on 74 crystals, 83 quadrupole couplings of various elements lay typically 10% from the measured ones, and within 25% four times in five, though small ones can be far off."}, "notes": ["The gradients are for atoms at rest. Vzz is the tensor's principal value of largest size. A coupling is the size of eQVzz/h, for the isotope's tabulated quadrupole moment Q (Stone, IAEA, INDC(NDS)-0833, 2021). A site's number counts its element's sites in the structure's order.", "Spin–orbit coupling is left out, which can move the gradients at and beside Sb. In our tests it moved some heavy elements' by next to nothing, and Bi's in Bi₂Se₃ by over half.", "The remaining notes are on the crystal's structure and ground state.", "The gap in r²SCAN+rVV10 is typically 20 to 30% too narrow, by our tests.", "With spin–orbit coupling a gap in r²SCAN+rVV10 is usually too narrow, so it needn't be nearer the real one than the gap without."], "values": {"sites": {"Cs": {"Vzz_1e21_V_per_m2": -3.42, "asymmetry": 0.0, "isotope": "133Cs", "quadrupole_coupling_size_MHz": 0.284, "highest_NQR_line_MHz": 0.061}, "Na": {"Vzz_1e21_V_per_m2": 1.15, "asymmetry": 0.0, "isotope": "23Na", "quadrupole_coupling_size_MHz": 2.9, "highest_NQR_line_MHz": 1.45}, "Mg": {"Vzz_1e21_V_per_m2": -0.63, "asymmetry": 0.21, "isotope": "25Mg", "quadrupole_coupling_size_MHz": 3.03, "highest_NQR_line_MHz": 0.9}, "Sb1": {"Vzz_1e21_V_per_m2": -1.14, "asymmetry": 0.0, "Vzz_axis": "along c", "isotope": "121Sb", "quadrupole_coupling_size_MHz": 14.9, "highest_NQR_line_MHz": 4.48}, "Sb2": {"Vzz_1e21_V_per_m2": 4.83, "asymmetry": 0.0, "Vzz_axis": "along c", "isotope": "121Sb", "quadrupole_coupling_size_MHz": 63.4, "highest_NQR_line_MHz": 19.0}}}, "structure": {"cell": {"a": 4.727, "c": 9.102}, "sites": [["Cs", "1a", 0, 0, 0], ["Na", "1b", 0.5, 0.5, 0.3539], ["Mg", "2c", 0.5, 0, 0.6214], ["Sb", "1a", 0, 0, 0.4273], ["Sb", "1b", 0.5, 0.5, 0.7978]], "relaxed_in": "r²SCAN+rVV10", "starting_structure": "a calculated one from the Open Quantum Materials Database"}, "ground_state": {"method": "r²SCAN+rVV10", "program": "dft", "energy_above_hull_meV_per_atom": 36, "magnetic_order": "none"}, "notes_on_the_results": {"notes": ["By Löwdin's projections, Sb1's p orbital along the axis of Vzz holds 1.58 electrons, and the two across it 1.60 each on average; Sb2's p orbital along the axis of Vzz holds 1.54 electrons, and the two across it 1.52 each on average. These counts move charge from anions to cations, so they compare only between sites with like neighbours, and to about 0.03 electron. In our tests an imbalance of under 0.2 electron followed the gradient poorly."]}, "run_times": {"this_property": ["r²SCAN+rVV10 single point with electric field gradients (6 atoms, 192 k-points): 20 s on 4 vCPUs (Intel Xeon).", "r²SCAN+rVV10 single point (6 atoms, 192 k-points): 21 s on 4 vCPUs (Intel Xeon).", "Together these used 2.7 vCPU-minutes."]}}